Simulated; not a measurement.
{"formula": "Li2AgMnBr6", "space_group": "P1", "property": "band gap", "method": {"name": "HSE06, without phonons or spin–orbit coupling", "program": "dft", "known_error": "In our tests HSE06 and r²SCAN disagreed on which magnets are half-metals, as on Co₂MnSi and Co₂FeSi, and we have no test of one spin's gap against measurement."}, "notes": ["HSE06 exaggerates a metal's splitting of the spins, and can make a half-metal of one that really has no such gap, or no moments.", "The calculation keeps the crystal's symmetry, so it could miss a gap that needs orbitals or charges to order, or atoms to pair.", "The remaining notes are on the crystal's structure and ground state.", "r²SCAN+U+rVV10 can choose the wrong magnetic order, or give one to a crystal that really has none."], "caution": "The crystal's structure or ground state is in some doubt; see the notes after the results.", "values": {"band_gap_eV": 0.0, "gap_of_one_spin_eV": 4.62, "sizes_of_the_largest_moments_within_atomic_spheres_μB": {"Mn": 4.39, "Ag": 0.23}}, "structure": {"cell": {"a": 6.675, "b": 6.822, "c": 7.226, "alpha": 63.83, "beta": 62.84, "gamma": 59.2}, "sites": [["Li", "1a", 0, 0, 0], ["Li", "1a", 0.4867, 0.4901, 0.5165], ["Ag", "1a", 0.1854, 0.1884, 0.4459], ["Mn", "1a", 0.683, 0.6822, 0.9552], ["Br", "1a", 0.0745, 0.7655, 0.7336], ["Br", "1a", 0.2865, 0.6074, 0.2086], ["Br", "1a", 0.4203, 0.0804, 0.7204], ["Br", "1a", 0.596, 0.9103, 0.2184], ["Br", "1a", 0.7726, 0.4174, 0.7245], ["Br", "1a", 0.9071, 0.2823, 0.2203]], "relaxed_in": "r²SCAN+U+rVV10 (U = 1.7 eV on Mn)", "starting_structure": "a calculated one from the Alexandria database"}, "ground_state": {"method": "r²SCAN+U+rVV10", "program": "dft", "energy_above_hull_meV_per_atom": 34, "band_gap_eV": 0.0, "magnetic_order": "ferromagnetic"}, "notes_on_the_results": {"notes": ["The valence and conduction bands overlap, by at least 0.22 eV.", "It is a half-metal in HSE06: the minority spin has a gap of 4.62 eV, with the Fermi level about 0.7 eV above the gap's lower edge.", "In r²SCAN+U+rVV10 it is a half-metal too.", "The remaining notes are on the crystal's structure and ground state.", "The crystal comes out as a metal with its U, which suits insulators: a U favours moments, and an order of charges or orbitals that would open a gap can be missed."]}, "run_times": {"this_property": ["HSE06 single point with band energies, 2 runs (10 atoms, 4×4×4 k-mesh, bands at 8 k-points, spin-polarised): 60 to 89 s each on 16 vCPUs (Intel Xeon).", "PBEsol+U single point, 2 runs (10 atoms, 12 k-points, spin-polarised): 10 to 12 s each on 4 vCPUs (Intel Xeon).", "PBEsol+U search for the lowest filling of the orbitals (10 atoms, 12 k-points, spin-polarised, light settings): 7 s on 4 vCPUs (AMD EPYC).", "Together these used 42 vCPU-minutes."]}}